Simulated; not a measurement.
{"formula": "ScMg2HfPd4", "space_group": "R-3m", "property": "Bader charges", "method": {"name": "r²SCAN, with Bader's analysis of the density", "program": "our DFT code", "known_error": "In our tests on over 100 crystals, our DFT code's and VASP's mean charges of an element differed by 0.01 e in the median, and by about 0.3 e at most, in perchlorates, where our DFT code's match a calculation with all the electrons."}, "notes": ["Sites are numbered by element in the order of the structure's list, and are given only where an element's atoms differ by 0.05 e or more.", "A Bader charge is not an oxidation state: in a salt it's usually smaller, and in an alloy it also counts how the atoms share the space.", "Our own script averages the atoms' charges, and gives any maximum of the density on a bond between two like atoms of a non-metal or metalloid to those atoms.", "Electrons between the atoms, as in an electride, count as an atom's unless the density has a maximum there.", "The values leave out spin–orbit coupling."], "structure": {"cell": {"a": 4.58, "c": 22.39}, "sites": [["Sc", "3a", 0, 0, 0], ["Mg", "6c", 0, 0, 0.2511], ["Hf", "3b", 0, 0, 0.5], ["Pd", "6c", 0, 0, 0.1271], ["Pd", "6c", 0, 0, 0.3766]], "relaxed_in": "r²SCAN", "starting_structure": "a calculated one from the Alexandria database"}, "values": {"mean_charges_e": {"Sc": 1.63, "Mg": 1.57, "Hf": 1.71, "Pd": -1.62}, "charges_of_unlike_sites_e": {"Pd1": -1.58, "Pd2": -1.66}, "mean_basin_volumes_Å3": {"Sc": 10.7, "Mg": 5.7, "Hf": 13.7, "Pd": 25.0}}, "ground_state": {"method": "r²SCAN", "program": "our DFT code", "energy_above_hull_meV_per_atom": 0, "magnetic_order": "none"}, "run_times": {"this_property": ["Our DFT code, r²SCAN single point with Bader charges (8 atoms, 864 k-points): 34 s on 4 vCPUs (AMD EPYC)."]}}